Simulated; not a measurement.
{"formula": "Mg2NiPt", "space_group": "Cmmm", "property": "orbital make-up of the electronic states", "method": {"name": "r²SCAN, with Löwdin's projections of the states", "program": "our DFT code", "known_error": "In our tests on 61 crystals, our DFT code and VASP agreed within 0.05 eV on a centre and 1 point on a share nine times in ten, but another choice of orbitals often changes a share by 10 to 60% of itself, and typically moves a centre by 0.1 eV, or by 0.3 for an early metal's d and 0.7 for a metal's p."}, "notes": ["Our DFT code projects the states on free atoms' orbitals, made orthogonal by Löwdin's method, and our own script averages over energy, so counts and shares are approximate.", "A shell's centre is the mean energy of the middle 80% of its filled states, over all its element's atoms, and its marks are the means around their 10% and 90% points. Its count includes its share of the bonds, so a formally empty shell has one too.", "Energies are from the Fermi level, and states are counted down to −12 eV. A shell may have gaps between its marks, so its centre is a mean and needn't be a level. Weight in a distant band can pull a mark far out, and the centre too.", "Densities of states are of both spins, and are converged to about 5%, except beside narrow peaks and in dips. Those at the Fermi level are averaged over about 0.1 eV, so beside a steep edge they take in its tail.", "These states are calculated without spin–orbit coupling, which would split Pt 5d."], "caution": "Some of these results are doubtful; see the notes after them.", "structure": {"cell": {"a": 5.903, "b": 6.68, "c": 2.974}, "sites": [["Mg", "4e", 0.25, 0.25, 0], ["Ni", "2c", 0.5, 0, 0.5], ["Pt", "2d", 0, 0, 0.5]], "relaxed_in": "r²SCAN", "starting_structure": "a calculated one from the Alexandria database"}, "values": {"filled_shells": {"Ni 3d": {"electrons_per_atom": 9.1, "centre_eV": -1.41, "lower_mark_eV": -2.4, "upper_mark_eV": -0.9}, "Pt 5d": {"electrons_per_atom": 9.4, "centre_eV": -3.62, "lower_mark_eV": -4.9, "upper_mark_eV": -2.0}}, "states_at_the_fermi_level_per_eV_per_atom": 0.24, "mean_states_per_eV_per_atom_in_ranges_from_the_fermi_level": {"−1.5 to 0 eV": 1.23, "−0.3 to 0 eV": 0.26, "0 to 0.3 eV": 0.26, "0 to 1.5 eV": 0.33}, "shares_at_the_fermi_level_percent": {"Ni 3d": 32, "Pt 5d": 9, "the rest": 59}, "states_at_the_fermi_level_per_eV_per_atom_of_its_element": {"Ni 3d": 0.3, "Pt 5d": 0.087}}, "ground_state": {"method": "r²SCAN", "program": "our DFT code", "energy_above_hull_meV_per_atom": 72, "magnetic_order": "none"}, "notes_on_the_results": {"notes": ["Within 1.5 eV of the Fermi level the density of states, per eV and atom and averaged over about 0.1 eV, is highest (2.94) at −1.30 eV. It stays above half of that from −1.83 to −0.98 eV, which reaches beyond those 1.5 eV. Within 1.5 eV of the Fermi level it is lowest (0.24) at the Fermi level.", "The rest of the states lies in shells that aren't named, such as most elements' outer s, or in no orbital, as between the atoms. At the Fermi level it is so large that the named shells are a poor description. Most metals' empty p shells aren't projected on, so their neighbours' counts and shares take in part of that weight.", "The remaining notes are on the crystal's structure and ground state.", "Another structure of this formula, one built by analogy with a form of Mg₂PdPt, in space group Fm-3m, lies 25 meV per atom below the crystal."]}, "run_times": {"this_property": ["Our DFT code, r²SCAN single point with density of states (4 atoms, 768 k-points, 4,950-point k-mesh for the density of states): 52 s on 4 vCPUs (Intel Xeon)."]}}